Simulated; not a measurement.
{"material": "β-In₀.₂₅Ga₁.₇₅O₃/β-Al₀.₂₅In₀.₅Ga₁.₂₅O₃ on β-In₀.₂₅Ga₁.₇₅O₃(001)", "family": "junctions of β-Ga₂O₃'s alloys", "design": {"substrate": "beta-In0.25Ga1.75O3", "face": "001", "first": "beta-In0.25Ga1.75O3", "second": "beta-Al0.25In0.5Ga1.25O3"}, "junction": "β-In₀.₂₅Ga₁.₇₅O₃/β-Al₀.₂₅In₀.₅Ga₁.₂₅O₃ on β-In₀.₂₅Ga₁.₇₅O₃(001)", "structure": "β-gallia", "substrate": "β-In₀.₂₅Ga₁.₇₅O₃", "face": "(001)", "method": {"program": "dft", "version": "0.2.0 for most permittivities and relaxations of superlattices", "settings": "PAW at 520 eV. Each layer is relaxed in r²SCAN as a strained bulk crystal. Its band edges are those of a dielectric-dependent hybrid, which is PBE0 with its share of exact exchange set once to the inverse of the layer's electronic permittivity in r²SCAN. r²SCAN adds the shifts from a finer k-mesh and from spin–orbit coupling. The potentials at the atoms of an r²SCAN superlattice line up the two layers, whose middles are held while the interfaces relax, and the barriers are the mean of its two interfaces'."}, "check_against_measurements": {"summary": "The barrier for electrons was compared with 10 measured junctions of β-(Al,Ga)₂O₃ on β-Ga₂O₃ (Bhuiyan et al., 2020, 2021 and 2023; Wakabayashi et al., 2018), each a valence offset from photoemission plus measured gaps, with up to 52% Al, which was rounded to eighths. Its mean error was 0.07 eV in a value and 0.12 eV in a change between two junctions, but nine of the ten come from one laboratory and are uncertain by 0.15 to 0.2 eV, and four are on (100), which isn't offered here since its calculated value depends by up to 0.2 eV on where the alloy's cell is cut. The barrier for holes, on which the type of alignment rests, failed its check, and the face's effect, alloys with In or more Al, other substrates and the gaps are unchecked.", "properties": {"barrier for electrons": {"bar": "met", "least_change_taken_as_resolved": "0.2 eV"}}, "failed": {"barrier for holes": "an error in a change of 0.133 eV, against a bar of 0.06 and 0.125 for predicting no change"}}, "warnings": "An alloy is one small ordered cell, the interfaces are undoped, and the atoms don't vibrate. Whether a layer could be grown, or would relax its strain, separate or take another structure, is untested.", "definitions": "The barrier for electrons is the second layer's conduction edge less the first's, and that for holes is the first's valence edge less the second's. Of the four methods, the last is the result, and the only one that the check against measurements speaks of. The substrate only sets the lattice in the plane. Strain is positive under tension, against a lattice that in an alloy is interpolated linearly between calculated ones.", "barriers_from_the_first_layer_into_the_second_eV": {"r²SCAN": {"electrons": 0.036, "holes": -0.165}, "HSE06": {"electrons": 0.006, "holes": -0.176}, "dielectric-dependent hybrid": {"electrons": 0.027, "holes": -0.138}, "that hybrid with spin–orbit coupling": {"electrons": 0.027, "holes": -0.137}}, "calculated_alignment": "between straddling and staggered, as one barrier is under 0.1 eV", "layers": [{"material": "β-In₀.₂₅Ga₁.₇₅O₃", "is_an_ordered_model_of_an_alloy": true, "strains_along_the_cell_vectors_in_the_plane_percent": [0.0, 0.0], "principal_strains_in_the_plane_percent": [-0.0, 0.0], "strain_along_the_growth_percent": 0.16, "mean_bonds_A": {"In–O": 2.142, "Ga–O": 2.012, "Ga–O in tetrahedra": 1.848}, "electronic_permittivity_r2scan": 3.82, "share_of_exact_exchange": 0.262, "orbitals_of_the_edges_r2scan": {"valence": {"O 2p": 0.982, "Ga 4p": 0.007, "Ga 3d": 0.006}, "conduction": {"O 2s": 0.308, "O 2p": 0.014, "In 5s": 0.106, "Ga 4s": 0.56, "Ga 4p": 0.011}}, "gap_eV": {"r²SCAN": 2.775, "HSE06": 3.904, "dielectric-dependent hybrid": 4.738, "that hybrid with spin–orbit coupling": 4.739}, "structure_before_relaxing_A": {"symbols": ["O", "O", "O", "O", "O", "O", "O", "O", "O", "O", "O", "O", "In", "Ga", "Ga", "Ga", "Ga", "Ga", "Ga", "Ga"], "cell": [[12.436, 0.0, 0.0], [0.0, 3.086, 0.0], [-1.350711, 0.0, 5.703236]], "positions": [[1.903362, 0.0, 0.627356], [8.121362, 1.543, 0.627356], [5.821123, 0.0, 1.465732], [12.039123, 1.543, 1.465732], [9.694311, 0.0, 2.492314], [3.476311, 1.543, 2.492314], [1.390978, 0.0, 3.210922], [7.608978, 1.543, 3.210922], [5.264166, 0.0, 4.237504], [-0.953834, 1.543, 4.237504], [9.181928, 0.0, 5.07588], [2.963928, 1.543, 5.07588], [7.783637, 0.0, 1.790816], [1.565637, 1.543, 1.790816], [3.301653, 0.0, 3.91242], [9.519653, 1.543, 3.91242], [11.039864, 0.0, 1.169163], [4.821864, 1.543, 1.169163], [0.045425, 0.0, 4.534073], [6.263425, 1.543, 4.534073]]}, "structure_after_relaxing_A": {"symbols": ["O", "O", "O", "O", "O", "O", "O", "O", "O", "O", "O", "O", "In", "Ga", "Ga", "Ga", "Ga", "Ga", "Ga", "Ga"], "cell": [[12.436, 0.0, 0.0], [0.0, 3.086, 0.0], [-1.35245, 0.0, 5.712294]], "positions": [[1.896034, 0.0, 0.640287], [8.156104, 1.543, 0.475237], [5.652708, 0.0, 1.379958], [12.076801, 1.543, 1.493839], [9.810449, 0.0, 2.583323], [3.416493, 1.543, 2.471235], [1.381784, 0.0, 3.21877], [7.651691, 1.543, 3.340353], [5.212701, 0.0, 4.175738], [-0.896458, 1.543, 4.297273], [9.311364, 0.0, 5.150811], [2.941379, 1.543, 5.020524], [7.748036, 0.0, 1.809482], [1.537883, 1.543, 1.804517], [3.275783, 0.0, 3.871332], [9.61594, 1.543, 4.005227], [11.103039, 0.0, 1.229887], [4.683987, 1.543, 1.100602], [0.075279, 0.0, 4.566575], [6.184502, 1.543, 4.487974]]}}, {"material": "β-Al₀.₂₅In₀.₅Ga₁.₂₅O₃", "is_an_ordered_model_of_an_alloy": true, "strains_along_the_cell_vectors_in_the_plane_percent": [-1.0, -0.99], "principal_strains_in_the_plane_percent": [-1.0, -0.99], "strain_along_the_growth_percent": 0.98, "mean_bonds_A": {"In–O": 2.14, "Al–O": 1.967, "Ga–O": 2.018, "Ga–O in tetrahedra": 1.846}, "electronic_permittivity_r2scan": 3.73, "share_of_exact_exchange": 0.268, "orbitals_of_the_edges_r2scan": {"valence": {"O 2p": 0.983, "Ga 3d": 0.01}, "conduction": {"O 2s": 0.291, "O 2p": 0.053, "In 5s": 0.214, "In 5p": 0.007, "Al 3s": 0.04, "Ga 4s": 0.383, "Ga 4p": 0.011}}, "gap_eV": {"r²SCAN": 2.645, "HSE06": 3.734, "dielectric-dependent hybrid": 4.628, "that hybrid with spin–orbit coupling": 4.629}, "structure_before_relaxing_A": {"symbols": ["O", "O", "O", "O", "O", "O", "O", "O", "O", "O", "O", "O", "In", "Al", "In", "Ga", "Ga", "Ga", "Ga", "Ga"], "cell": [[12.436, 0.0, 0.0], [0.0, 3.086, 0.0], [-1.319661, 0.0, 5.776765]], "positions": [[1.906777, 0.0, 0.635444], [8.124777, 1.543, 0.635444], [5.829103, 0.0, 1.484629], [12.047103, 1.543, 1.484629], [9.70788, 0.0, 2.524446], [3.48988, 1.543, 2.524446], [1.408459, 0.0, 3.252319], [7.626459, 1.543, 3.252319], [5.287236, 0.0, 4.292136], [-0.930764, 1.543, 4.292136], [9.209562, 0.0, 5.141321], [2.991562, 1.543, 5.141321], [7.793387, 0.0, 1.813904], [1.575387, 1.543, 1.813904], [3.322953, 0.0, 3.962861], [9.540953, 1.543, 3.962861], [11.04623, 0.0, 1.184237], [4.82823, 1.543, 1.184237], [0.07011, 0.0, 4.592528], [6.28811, 1.543, 4.592528]]}, "structure_after_relaxing_A": {"symbols": ["O", "O", "O", "O", "O", "O", "O", "O", "O", "O", "O", "O", "In", "Al", "In", "Ga", "Ga", "Ga", "Ga", "Ga"], "cell": [[12.436, 0.0, 0.0], [0.0, 3.086, 0.0], [-1.316678, 0.0, 5.798181]], "positions": [[1.764877, -0.0, 0.646835], [8.217833, 1.543, 0.565158], [5.680284, -0.0, 1.460837], [12.079277, 1.543, 1.473671], [9.860047, 0.0, 2.628351], [3.324078, 1.543, 2.345278], [1.267027, -0.0, 3.13706], [7.737201, 1.543, 3.414604], [5.401198, 0.0, 4.318543], [-0.869349, 1.543, 4.352168], [9.339598, 0.0, 5.222574], [2.852523, 1.543, 5.20748], [7.797975, 0.0, 1.894826], [1.46128, 1.543, 1.750252], [3.310413, 0.0, 3.877603], [9.679966, 1.543, 4.066344], [11.110867, 0.0, 1.225246], [4.719722, 1.543, 1.12933], [0.094811, -0.0, 4.620078], [6.363591, 1.543, 4.645569]]}}], "superlattice": {"thicknesses_A": {"β-Al₀.₂₅In₀.₅Ga₁.₂₅O₃": 14.5, "β-In₀.₂₅Ga₁.₇₅O₃": 14.3}, "atoms_held": [1, 4, 7, 10, 13, 16, 19, 21, 23, 25, 26, 28, 31, 34, 37, 39, 41, 44, 46, 48, 51, 53, 54, 56, 58, 60, 63, 66, 69, 72, 75, 78, 80, 82, 85, 88, 91, 93, 95, 98], "structure_before_relaxing_A": {"symbols": ["O", "O", "O", "O", "O", "O", "O", "O", "O", "O", "O", "O", "O", "O", "O", "O", "O", "O", "O", "O", "O", "O", "O", "O", "O", "O", "O", "O", "O", "O", "In", "In", "In", "Al", "Al", "Al", "In", "In", "Ga", "Ga", "Ga", "Ga", "Ga", "Ga", "Ga", "Ga", "Ga", "Ga", "Ga", "Ga", "O", "O", "O", "O", "O", "O", "O", "O", "O", "O", "O", "O", "O", "O", "O", "O", "O", "O", "O", "O", "O", "O", "O", "O", "O", "O", "O", "O", "O", "O", "In", "In", "Ga", "Ga", "Ga", "Ga", "Ga", "Ga", "Ga", "Ga", "Ga", "Ga", "Ga", "Ga", "Ga", "Ga", "Ga", "Ga", "Ga", "Ga"], "cell": [[12.436, 0.0, 0.0], [0.0, 3.086, 0.0], [5.76318, 0.0, 28.776188]], "positions": [[1.764877, 0.0, 0.646835], [12.884199, 0.0, 6.445016], [11.567521, 0.0, 12.243197], [8.217833, 1.543, 0.565158], [6.901155, 1.543, 6.363339], [5.584477, 1.543, 12.16152], [5.680284, 0.0, 1.460837], [4.363606, 0.0, 7.259018], [3.046928, 0.0, 13.057199], [12.079277, 1.543, 1.473671], [10.762599, 1.543, 7.271852], [9.445921, 1.543, 13.070033], [9.860047, 0.0, 2.628351], [8.543369, 0.0, 8.426532], [7.226691, 0.0, 14.224713], [3.324078, 1.543, 2.345278], [2.0074, 1.543, 8.143459], [13.126722, 1.543, 13.94164], [1.267027, 0.0, 3.13706], [12.386349, 0.0, 8.935241], [7.737201, 1.543, 3.414604], [6.420523, 1.543, 9.212785], [5.401198, 0.0, 4.318543], [4.08452, 0.0, 10.116724], [11.566651, 1.543, 4.352168], [10.249973, 1.543, 10.150349], [9.339598, 0.0, 5.222574], [8.02292, 0.0, 11.020755], [2.852523, 1.543, 5.20748], [13.971845, 1.543, 11.005661], [7.797975, 0.0, 1.894826], [6.481297, 0.0, 7.693007], [5.164619, 0.0, 13.491188], [1.46128, 1.543, 1.750252], [12.580602, 1.543, 7.548433], [11.263924, 1.543, 13.346614], [3.310413, 0.0, 3.877603], [1.993735, 0.0, 9.675784], [9.679966, 1.543, 4.066344], [8.363288, 1.543, 9.864525], [11.110867, 0.0, 1.225246], [9.794189, 0.0, 7.023427], [8.477511, 0.0, 12.821608], [4.719722, 1.543, 1.12933], [3.403044, 1.543, 6.927511], [14.522366, 1.543, 12.725692], [12.530811, 0.0, 4.620078], [11.214133, 0.0, 10.418259], [6.363591, 1.543, 4.645569], [5.046913, 1.543, 10.44375], [10.364114, 0.0, 17.991886], [9.011664, 0.0, 23.70418], [4.188184, 1.543, 17.826836], [15.271734, 1.543, 23.53913], [14.120788, 0.0, 18.731557], [12.768338, 0.0, 24.443851], [8.108881, 1.543, 18.845438], [6.756431, 1.543, 24.557732], [5.842529, 0.0, 19.934922], [16.926079, 0.0, 25.647216], [11.884573, 1.543, 19.822834], [10.532123, 1.543, 25.535128], [11.202314, 0.0, 14.858075], [9.849864, 0.0, 20.570369], [8.497414, 0.0, 26.282663], [5.036221, 1.543, 14.979658], [16.119771, 1.543, 20.691952], [14.767321, 1.543, 26.404246], [15.033231, 0.0, 15.815043], [13.680781, 0.0, 21.527337], [12.328331, 0.0, 27.239631], [8.924072, 1.543, 15.936578], [7.571622, 1.543, 21.648872], [6.219172, 1.543, 27.361166], [6.695894, 0.0, 16.790116], [5.343444, 0.0, 22.50241], [16.426994, 0.0, 28.214704], [12.761909, 1.543, 16.659829], [11.409459, 1.543, 22.372123], [10.057009, 1.543, 28.084417], [16.216116, 0.0, 19.161081], [14.863666, 0.0, 24.873375], [10.005963, 1.543, 19.156116], [8.653513, 1.543, 24.86841], [13.096313, 0.0, 15.510637], [11.743863, 0.0, 21.222931], [10.391413, 0.0, 26.935225], [7.00047, 1.543, 15.644532], [5.64802, 1.543, 21.356826], [16.73157, 1.543, 27.06912], [7.135119, 0.0, 18.581486], [5.782669, 0.0, 24.29378], [13.152067, 1.543, 18.452201], [11.799617, 1.543, 24.164495], [9.895809, 0.0, 16.20588], [8.543359, 0.0, 21.918174], [7.190909, 0.0, 27.630468], [3.569032, 1.543, 16.127279], [14.652582, 1.543, 21.839573], [13.300132, 1.543, 27.551867]]}, "structure_after_relaxing_A": {"symbols": ["O", "O", "O", "O", "O", "O", "O", "O", "O", "O", "O", "O", "O", "O", "O", "O", "O", "O", "O", "O", "O", "O", "O", "O", "O", "O", "O", "O", "O", "O", "In", "In", "In", "Al", "Al", "Al", "In", "In", "Ga", "Ga", "Ga", "Ga", "Ga", "Ga", "Ga", "Ga", "Ga", "Ga", "Ga", "Ga", "O", "O", "O", "O", "O", "O", "O", "O", "O", "O", "O", "O", "O", "O", "O", "O", "O", "O", "O", "O", "O", "O", "O", "O", "O", "O", "O", "O", "O", "O", "In", "In", "Ga", "Ga", "Ga", "Ga", "Ga", "Ga", "Ga", "Ga", "Ga", "Ga", "Ga", "Ga", "Ga", "Ga", "Ga", "Ga", "Ga", "Ga"], "cell": [[12.436, 0.0, 0.0], [0.0, 3.086, 0.0], [5.76318, 0.0, 28.776188]], "positions": [[1.792627, 0.0, 0.675189], [12.884199, 0.0, 6.445016], [11.595613, 0.0, 12.266733], [8.122363, 1.543, 0.512662], [6.901155, 1.543, 6.363339], [5.602096, 1.543, 12.153886], [5.648294, -0.0, 1.463027], [4.363606, 0.0, 7.259018], [3.026679, -0.0, 13.000552], [12.098207, 1.543, 1.484923], [10.762599, 1.543, 7.271852], [9.477222, 1.543, 13.115543], [9.843401, -0.0, 2.614353], [8.543369, 0.0, 8.426532], [7.206391, -0.0, 14.215663], [3.333699, 1.543, 2.332539], [2.0074, 1.543, 8.143459], [13.13664, 1.543, 14.052691], [1.27676, 0.0, 3.147811], [12.386349, 0.0, 8.935241], [7.731586, 1.543, 3.400654], [6.420523, 1.543, 9.212785], [5.404395, 0.0, 4.32697], [4.08452, 0.0, 10.116724], [11.561993, 1.543, 4.339599], [10.249973, 1.543, 10.150349], [9.339598, 0.0, 5.222574], [8.04464, 0.0, 11.032932], [2.852523, 1.543, 5.20748], [13.945212, 1.543, 11.011756], [7.777195, -0.0, 1.864466], [6.481297, 0.0, 7.693007], [5.127926, -0.0, 13.468756], [1.47722, 1.543, 1.781638], [12.580602, 1.543, 7.548433], [11.315455, 1.543, 13.383425], [3.327869, 0.0, 3.874224], [1.993735, 0.0, 9.675784], [9.665866, 1.543, 4.063593], [8.363288, 1.543, 9.864525], [11.1248, 0.0, 1.251067], [9.794189, 0.0, 7.023427], [8.495907, 0.0, 12.833205], [4.712324, 1.543, 1.077238], [3.403044, 1.543, 6.927511], [14.47232, 1.543, 12.755462], [12.530811, 0.0, 4.620078], [11.223289, 0.0, 10.431984], [6.363591, 1.543, 4.645569], [5.042821, 1.543, 10.444625], [10.364014, -0.0, 17.982075], [9.011664, 0.0, 23.70418], [4.150699, 1.543, 17.813254], [15.271734, 1.543, 23.53913], [14.120788, 0.0, 18.731557], [12.766181, 0.0, 24.454492], [8.108881, 1.543, 18.845438], [6.756828, 1.543, 24.553496], [5.842529, 0.0, 19.934922], [16.922528, -0.0, 25.648546], [11.884573, 1.543, 19.822834], [10.530804, 1.543, 25.534251], [11.164132, -0.0, 14.781811], [9.849864, 0.0, 20.570369], [8.496048, 0.0, 26.294975], [5.014636, 1.543, 14.986225], [16.119771, 1.543, 20.691952], [14.763923, 1.543, 26.417866], [14.98676, -0.0, 15.776652], [13.680781, 0.0, 21.527337], [12.327614, 0.0, 27.262547], [8.929099, 1.543, 15.936866], [7.571622, 1.543, 21.648872], [6.215676, 1.543, 27.344154], [6.696008, -0.0, 16.783604], [5.343444, 0.0, 22.50241], [16.424447, 0.0, 28.231867], [12.730265, 1.543, 16.639391], [11.409459, 1.543, 22.372123], [10.071337, 1.543, 28.078446], [16.216116, 0.0, 19.161081], [14.866413, 0.0, 24.87888], [10.005963, 1.543, 19.156116], [8.647135, 1.543, 24.870597], [13.03526, -0.0, 15.470967], [11.743863, 0.0, 21.222931], [10.394317, -0.0, 26.920201], [7.01371, 1.543, 15.634107], [5.64802, 1.543, 21.356826], [16.729932, 1.543, 27.083089], [7.137394, -0.0, 18.574567], [5.782669, 0.0, 24.29378], [13.146481, 1.543, 18.436475], [11.799617, 1.543, 24.164495], [9.904988, -0.0, 16.183696], [8.543359, 0.0, 21.918174], [7.178943, 0.0, 27.647884], [3.527341, 1.543, 16.114552], [14.652582, 1.543, 21.839573], [13.304232, 1.543, 27.57331]]}}, "run_times": ["r²SCAN relaxation of a strained layer in the DFT code, 2 runs (20 atoms): 28 to 44 s each on 16 vCPUs (AMD EPYC).", "r²SCAN bands and permittivity of a strained layer in the DFT code, 2 runs (20 atoms): 82 to 100 s each on 16 vCPUs (AMD EPYC).", "r²SCAN, HSE06, dielectric-dependent hybrid and spin–orbit levels of a strained layer in the DFT code, 2 runs (20 atoms): 118 to 140 s each on 16 vCPUs (AMD EPYC, Intel Xeon).", "r²SCAN relaxation of the superlattice (100 atoms): 137 s on 16 vCPUs (AMD EPYC)."]}